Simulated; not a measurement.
{"formula": "Rb3AgPd2F9", "space_group": "P-3m1", "property": "electric field gradients and quadrupole couplings", "method": {"name": "r²SCAN", "program": "dft", "known_error": "In our tests on 74 crystals, none a known magnet or with a U, 83 quadrupole couplings lay typically 10% from the measured ones, but small ones can be far off, and in four salts with nearly degenerate d orbitals Fe's Mössbauer splittings were mostly 1.6 to 3 times too large."}, "notes": ["The gradients are for atoms at rest. Vzz is the tensor's principal value of largest size. A coupling is the size of eQVzz/h, for the isotope's tabulated quadrupole moment Q (Stone, IAEA, INDC(NDS)-0833, 2021). A site's number counts its element's sites in the structure's order.", "The gradients are those of the magnetic state, whose order, uneven filling of the orbitals or slight distortion can give a site a gradient or an asymmetry that the structure's symmetry forbids. Where it makes a site's atoms differ, the largest is given. An NQR line leaves out the hyperfine field of that order, which would split it.", "The remaining notes are on the crystal's structure and ground state.", "Without a U, r²SCAN can turn an insulating oxide or halide with moments into a metal.", "r²SCAN can give a metal moments that are too large, or that the real one lacks, and can choose the wrong order."], "caution": "Some of these results are doubtful; see the notes after them.", "structure": {"cell": {"a": 6.105, "c": 7.491}, "sites": [["Rb", "1a", 0, 0, 0], ["Rb", "2d", "1/3", "2/3", 0.338], ["Ag", "1b", 0, 0, 0.5], ["Pd", "2d", "1/3", "2/3", 0.8382], ["F", "3e", 0.5, 0, 0], ["F", "6i", 0.1717, 0.8283, 0.6756]], "relaxed_in": "r²SCAN", "starting_structure": "a calculated one from the Alexandria database"}, "values": {"sites": {"Rb1": {"Vzz_1e21_V_per_m2": -0.45, "asymmetry": 0.0, "Vzz_axis": "along c", "isotope": "87Rb", "quadrupole_coupling_size_MHz": 1.47, "highest_NQR_line_MHz": 0.733}, "Rb2": {"Vzz_1e21_V_per_m2": 0.24, "asymmetry": 0.0, "Vzz_axis": "along c", "isotope": "87Rb", "quadrupole_coupling_size_MHz": 0.778, "highest_NQR_line_MHz": 0.389}, "Ag": {"Vzz_1e21_V_per_m2": -0.38, "asymmetry": 0.0}, "Pd": {"Vzz_1e21_V_per_m2": null}, "F1": {"Vzz_1e21_V_per_m2": 16.0, "asymmetry": 0.0}, "F2": {"Vzz_1e21_V_per_m2": 14.7, "asymmetry": 0.0}}}, "ground_state": {"method": "r²SCAN", "program": "dft", "energy_above_hull_meV_per_atom": 13, "magnetic_order": "antiferromagnetic"}, "notes_on_the_results": {"notes": ["In 10²¹ V/m², Vzz comes out as −0.18 (asymmetry 0.00) at Pd. That isn't given as a value, since it's what is left of large parts that cancel, on which our codes have disagreed.", "At Ag, F1 and F2, a coarser mesh of k-points may change the gradient by up to a quarter, or by 0.04 × 10²¹ V/m² where it is small.", "The remaining notes are on the crystal's structure and ground state.", "The ground state's Fermi level lies about 0.2 eV below a gap of about 0.9 eV, with 2 holes between them for every 30 atoms."]}, "run_times": {"this_property": ["r²SCAN single point with electric field gradients, 2 runs (30 atoms, spin-polarised): 29 s (144 k-points) and 65 s (243 k-points) on 16 vCPUs (Intel Xeon)."]}}